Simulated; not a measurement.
{"formula": "K6AmO6", "space_group": "R-3", "property": "electric field gradients and quadrupole couplings", "method": {"name": "r²SCAN", "program": "dft", "known_error": "In our tests on 74 crystals, none a known magnet or with a U, 83 quadrupole couplings lay typically 10% from the measured ones, but small ones can be far off, and in four salts with nearly degenerate d orbitals Fe's Mössbauer splittings were mostly 1.6 to 3 times too large."}, "notes": ["The gradients are for atoms at rest. Vzz is the tensor's principal value of largest size. A coupling is the size of eQVzz/h, for the isotope's tabulated quadrupole moment Q (Stone, IAEA, INDC(NDS)-0833, 2021).", "Spin–orbit coupling is left out, which can move the gradients at and beside Am. In our tests it moved some heavy elements' by next to nothing, and Bi's in Bi₂Se₃ by over half.", "The remaining notes are on the crystal's structure and ground state.", "Nearly all the compounds of Am from which the hull is built are copies of like elements' compounds, so a missing competing phase is likelier than usual.", "A partly filled 5f shell has several states in r²SCAN, and a calculation can end in one that is up to 0.1 eV per atom above the lowest, with another gap and another ranking of the magnetic orders. In our tests against measurement, r²SCAN bound trivalent americium too weakly, by about 0.8 eV for each Am atom, and tetravalent by 0.4. So it can make americium divalent where it really isn't.", "r²SCAN puts the filled 5f levels of americium too high and the empty ones too low, so the real gap may be much wider than r²SCAN's, as it was by 1.5 to 2 eV in our tests of three dioxides.", "r²SCAN can choose the wrong magnetic order, or give one to a crystal that really has none."], "caution": "Some of these results are doubtful; see the notes after them.", "values": {"sites": {"K": {"Vzz_1e21_V_per_m2": -4.72, "asymmetry": 0.93, "isotope": "39K", "quadrupole_coupling_size_MHz": 6.89, "highest_NQR_line_MHz": 3.91}, "Am": {"Vzz_1e21_V_per_m2": null}, "O": {"Vzz_1e21_V_per_m2": 5.81, "asymmetry": 0.31, "isotope": "17O", "quadrupole_coupling_size_MHz": 3.6, "highest_NQR_line_MHz": 1.06}}}, "structure": {"cell": {"a": 10.17, "c": 8.129}, "sites": [["K", "18f", 0.0478, 0.2602, 0.6622], ["Am", "3a", 0, 0, 0], ["O", "18f", 0.0368, 0.1845, 0.1499]], "relaxed_in": "r²SCAN", "starting_structure": "a guess, made by putting other elements into another crystal's structure, with its cell estimated from like compounds, by learned potentials and a fit to DFT's volumes"}, "ground_state": {"method": "r²SCAN", "program": "dft", "energy_above_hull_meV_per_atom": 0, "magnetic_order": "ferromagnetic", "kind_of_order_is_decided_in_this_method": false}, "notes_on_the_results": {"notes": ["In 10²¹ V/m², Vzz comes out as +11.0 (asymmetry 0.98) at Am. That isn't given as a value, since the f shell may be partly filled, and this calculation can't be relied on for which of its orbitals are filled.", "The gradients are those of the magnetic state, whose order, uneven filling of the orbitals or slight distortion can give a site a gradient or an asymmetry that the structure's symmetry forbids. Where it makes a site's atoms differ, the largest is given. Vzz runs from ±4.43 to 4.72 at K and from +5.15 to +5.81 at O. An NQR line leaves out the hyperfine field of that order, which would split it.", "Where the asymmetry is near 1, Vzz's sign and axis say little.", "The remaining notes are on the crystal's structure and ground state.", "The crystal's relaxation moved far from the starting structure.", "The ground state's moments on americium are the spins alone, without the orbital moments that spin–orbit coupling brings. The real moments on americium, and their order, may be quite different, or they may vanish.", "The magnetic order is undecided, since the lowest states are too close to rank with confidence.", "A distortion to a lower symmetry shifts atoms by up to 0.02 Å, which is averaged out in the structure that is given."]}, "run_times": {"this_property": ["r²SCAN single point with electric field gradients (13 atoms, 180 k-points, spin-polarised): 99 s on 16 vCPUs (Intel Xeon)."]}}